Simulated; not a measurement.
{"formula": "Ga2ZrCl6", "space_group": "P2_1/c", "property": "relaxed structure and formation energy", "method": {"name": "r²SCAN+rVV10", "program": "dft"}, "notes": ["The hull is built from a list of measured and predicted phases of these elements, in the same method. Most of those were relaxed by a learned potential and then loosely by DFT, which in a few left the potential's cell as it was.", "In our tests the cohesive energies of 22 transition metals missed by 0.4 eV per atom on average, and a compound carries its elements' errors in proportion.", "A label such as Cl1 counts that element's sites, in the structure's order.", "Our list of phases has no other structure of this formula, so none was compared.", "The gap of a halide in r²SCAN+rVV10 is typically 25 to 35% too narrow, by our tests."], "caution": "Some of these results are doubtful; see the notes after them.", "values": {"formation_energy_eV_per_atom": -1.576, "energy_above_hull_meV_per_atom": 44, "cohesive_energy_eV_per_atom": 3.79, "band_gap_eV": 2.79, "gap_is_direct": true, "least_direct_gap_eV": 2.79, "density_g_per_cm3": 3.08, "volume_Å3_per_atom": 26.54, "magnetic_order": "none", "dimensions_of_bonding": 3, "is_polar": false, "nearest_neighbours_Å": {"Zr–Cl": 2.46, "Ga–Cl": 2.91}, "neighbours": {"Ga": "7 Cl at 2.91 to 3.31 Å [1 more Cl at 3.54 Å]", "Zr": "6 Cl (2 at 2.46, 2 at 2.47 and 2 at 2.48 Å) [ZrCl₆ octahedron]", "Cl1": "1 Zr at 2.47 Å and 2 Ga at 2.91 and 2.98 Å", "Cl2": "1 Zr at 2.46 Å and 2 Ga at 3.02 and 3.31 Å", "Cl3": "1 Zr at 2.48 Å and 3 Ga (1 at 2.99, 1 at 3.00 and 1 at 3.31 Å)"}, "shortest_distances_of_other_pairs_Å": {"Ga–Zr": 3.95}, "lowest_mixture_of_other_formulas": [{"formula": "ZrCl4", "space_group": "P2/c", "share_of_atoms": 0.556, "formation_energy_eV_per_atom": -2.161, "structure_is_from": "the Materials Project"}, {"formula": "GaCl2", "space_group": "C2/m", "share_of_atoms": 0.333, "formation_energy_eV_per_atom": -1.258, "structure_is_by_analogy": true}, {"formula": "Ga", "share_of_atoms": 0.111}], "energy_above_that_mixture_meV_per_atom": 44}, "structure": {"cell": {"a": 6.769, "b": 7.345, "c": 11.56, "beta": 123.8}, "sites": [["Ga", "4e", 0.2922, 0.0976, 0.7724], ["Zr", "2a", 0, 0, 0], ["Cl", "4e", 0.148, 0.0234, 0.2492], ["Cl", "4e", 0.2301, 0.7173, 0.0499], ["Cl", "4e", 0.3446, 0.1805, 0.0419]], "relaxed_in": "r²SCAN+rVV10", "before_relaxation": {"source": "a calculated one from the Alexandria database", "space_group": "P2_1/c", "cell": {"a": 6.987, "b": 7.765, "c": 12.032, "beta": 120.5}, "sites": [["Ga", "4e", 0.3219, 0.0955, 0.7937], ["Zr", "2a", 0, 0, 0], ["Cl", "4e", 0.0831, 0.0667, 0.223], ["Cl", "4e", 0.239, 0.7395, 0.0821], ["Cl", "4e", 0.3327, 0.1709, 0.0373]]}}, "notes_on_the_results": {"notes": ["DFT reaches this structure both by itself and after a learned potential has taken the relaxation's first steps. No distortion of lower symmetry was looked for, except any that an order of spins or orbitals brings, so the crystal may be unstable against one.", "The crystal's relaxation moved far from the starting structure.", "Through its 7 Cl, Ga shares edges with 3 Ga and 3 Zr, and corners with 4 Ga and 1 Zr. Through its 6 Cl, Zr shares edges with 6 Ga, and corners with 2 Ga.", "The formation energy is relative to α-Ga, ω-Zr (lower in r²SCAN+rVV10 than its usual form) and Cl₂ molecules.", "The GaCl₂ in the mixture lies 30 meV per atom below a measured form, which is in space group Pnna (COD 2107309).", "No moments survive from a start with parallel spins.", "The band gap is direct, at Γ."], "on_the_method": {"known_error": "On compounds with a large volume per atom in our tests, it missed measured formation enthalpies by 0.06 eV per atom and volumes by 1.7% on average. Its competing phases and elements may have used any of our builds. Put on one zero, their energies agreed within 0.13 meV per atom in nine of ten, but about one magnetic run in fifty ended in another state."}}, "run_times": {"relaxation_and_ground_state": ["The learned potential PET-MAD, first guess at the structure, which DFT may not use (18 atoms): 17 s on 4 vCPUs (AMD EPYC).", "r²SCAN+rVV10 single point, 2 runs (18 atoms, 24 k-points, spin-polarised): 6 to 16 s each on 16 vCPUs (AMD EPYC).", "r²SCAN+rVV10 relaxation, 4 runs (18 atoms): from 9 s (18 k-points, 6 steps) to 19 s (24 k-points, 8 steps) on 16 vCPUs (Intel Xeon), summing to 55 s.", "r²SCAN+rVV10 single point with band energies, 2 runs (18 atoms, 24 k-points): 8 s (bands at 15 k-points) and 21 s (bands at 69 k-points) on 16 vCPUs (Intel Xeon).", "Together these used 29 vCPU-minutes."]}}